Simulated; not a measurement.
{"formula": "LaB3O6", "space_group": "P2_1/c", "property": "band gap", "method": {"name": "HSE06, without phonons or spin–orbit coupling, but for the values that name the coupling", "program": "dft"}, "notes": ["Coordinates of k are in the reciprocal axes of the conventional cell.", "The remaining notes are on the crystal's structure and ground state.", "The measured crystal that matches it was made under high pressure, and may be only metastable at normal pressure."], "values": {"band_gap_eV": 6.93, "gap_type": "direct", "valence_top_at": "zone-boundary point k = (0.5, 0, 0)", "conduction_bottom_at": "zone-boundary point k = (0.5, 0, 0)", "least_direct_gap_eV": 6.93, "band_gap_with_spin_orbit_eV": 6.89}, "structure": {"cell": {"a": 4.242, "b": 11.734, "c": 7.313, "beta": 91.14}, "sites": [["La", "4e", 0.2194, 0.1241, 0.3815], ["B", "4e", 0.1956, 0.0937, 0.874], ["B", "4e", 0.3112, 0.6218, 0.4274], ["B", "4e", 0.3233, 0.666, 0.7887], ["O", "4e", 0.153, 0.6275, 0.6104], ["O", "4e", 0.2066, 0.524, 0.3191], ["O", "4e", 0.2206, 0.7159, 0.3079], ["O", "4e", 0.2501, 0.5904, 0.9367], ["O", "4e", 0.3329, 0.1679, 0.7367], ["O", "4e", 0.3494, 0.1206, 0.0463]], "relaxed_in": "r²SCAN", "starting_structure": "a measured one from the Crystallography Open Database"}, "ground_state": {"method": "r²SCAN", "program": "dft", "energy_above_hull_meV_per_atom": 2, "band_gap_eV": 5.03, "magnetic_order": "none"}, "notes_on_the_results": {"notes": ["The gap with spin–orbit coupling is HSE06's, less the 0.04 eV that the coupling takes from the gap in r²SCAN on this structure."], "on_the_method": {"known_error": "In our tests on 19 crystals other than halides to which it gave over 6 eV, HSE06 missed the measured gap, mostly an edge of absorption, by 0.65 eV on average, and was usually too narrow."}}, "run_times": {"this_property": ["HSE06 single point with band energies (40 atoms, 20 k-points, bands at 6 k-points): 37 s on 16 vCPUs (AMD EPYC).", "r²SCAN+SOC single point with band energies (40 atoms, 24 k-points, with a search for the band edges over many further k-points): 35 s on 16 vCPUs (AMD EPYC).", "Together these used 19 vCPU-minutes.", "Of these, the runs added for a study of the band edges with spin–orbit coupling (methods run: r²SCAN+SOC) used 9.3 vCPU-minutes.", "A calculation may also rest on runs that weren't added for it."]}}